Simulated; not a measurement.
{"formula": "C15H9BrMnN3O3", "space_group": "P-1", "property": "band gap", "method": {"name": "HSE06, without phonons or spin–orbit coupling, but for the values that name the coupling", "program": "dft", "known_error": ""}, "notes": ["Coordinates of k are in the reciprocal axes of the conventional cell."], "values": {"band_gap_eV": 2.97, "gap_type": "indirect", "valence_top_at": "zone-boundary point k = (0, 0.5, 0)", "conduction_bottom_at": "zone-boundary point k = (0, 0, 0.5)", "least_direct_gap_eV": 3.04, "least_direct_gap_at": "zone-boundary point k = (0, 0.5, 0)", "band_gap_with_spin_orbit_eV": 2.97}, "structure": {"cell": {"a": 6.659, "b": 10.506, "c": 11.646, "alpha": 92.96, "beta": 108.37, "gamma": 108.12}, "sites": [["Mn", "2i", 0.2666, 0.2614, 0.3056], ["C", "2i", 0.2364, 0.2545, 0.4518], ["C", "2i", 0.2551, 0.4282, 0.3152], ["C", "2i", 0.2143, 0.4794, 0.9074], ["C", "2i", 0.2265, 0.4372, 0.0194], ["C", "2i", 0.2276, 0.3996, 0.8112], ["C", "2i", 0.2518, 0.3114, 0.0337], ["C", "2i", 0.2515, 0.2741, 0.8236], ["C", "2i", 0.2616, 0.2316, 0.9355], ["C", "2i", 0.2772, 0.9815, 0.3637], ["C", "2i", 0.2734, 0.122, 0.0913], ["C", "2i", 0.2804, 0.0229, 0.1716], ["C", "2i", 0.2941, 0.8551, 0.3418], ["C", "2i", 0.2947, 0.8967, 0.1422], ["C", "2i", 0.3038, 0.8122, 0.2294], ["C", "2i", 0.4346, 0.6678, 0.6273], ["O", "2i", 0.2126, 0.2512, 0.5456], ["O", "2i", 0.2546, 0.5377, 0.3279], ["O", "2i", 0.2424, 0.6173, 0.58], ["N", "2i", 0.2627, 0.2401, 0.1302], ["N", "2i", 0.2721, 0.0657, 0.2811], ["N", "2i", 0.2752, 0.1126, 0.9755], ["H", "2i", 0.1948, 0.5768, 0.893], ["H", "2i", 0.2157, 0.499, 0.0929], ["H", "2i", 0.2139, 0.4357, 0.7246], ["H", "2i", 0.2662, 1.0171, 0.4497], ["H", "2i", 0.2554, 0.2107, 0.7488], ["H", "2i", 0.2573, 0.0265, 0.921], ["H", "2i", 0.2936, 0.79, 0.4109], ["H", "2i", 0.2967, 0.8661, 0.0522], ["H", "2i", 0.3148, 0.7134, 0.2101], ["Br", "2i", 0.1642, 0.8373, 0.7851]], "relaxed_in": "r²SCAN+rVV10", "starting_structure": "a measured one from the Crystallography Open Database"}, "ground_state": {"method": "r²SCAN+rVV10", "program": "dft", "energy_above_hull_meV_per_atom": 251, "band_gap_eV": 2.19, "magnetic_order": "none"}, "notes_on_the_results": {"notes": ["Spin–orbit coupling doesn't change the gap in r²SCAN on this structure, and so is taken not to change HSE06's.", "The remaining notes are on the crystal's structure and ground state.", "Its volume ends 7% smaller than in the measured structure from which it began. The calculation leaves out thermal and zero-point expansion."]}, "run_times": {"this_property": ["HSE06 single point with band energies (64 atoms, 12 k-points, bands at 5 k-points): 42 s on 32 vCPUs (Intel Xeon).", "r²SCAN single point, 2 runs (64 atoms): 13 s (18 k-points) and 55 s (72 k-points) on 16 vCPUs (Intel Xeon).", "r²SCAN single point with band energies, 3 runs (64 atoms, 18 k-points): from 11 s (bands at 15 k-points) to 72 s (bands at 87 k-points) on 16 vCPUs, summing to 1.8 min.", "r²SCAN+SOC single point with band energies (64 atoms, 18 k-points, with a search for the band edges over many further k-points): 22 s on 16 vCPUs (AMD EPYC).", "Together these used 75 vCPU-minutes.", "Of these, the runs added for a study of the band edges with spin–orbit coupling (methods run: r²SCAN, r²SCAN+SOC) used 53 vCPU-minutes.", "A calculation may also rest on runs that weren't added for it."]}}